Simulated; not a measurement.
{"formula": "CuGaTeS", "space_group": "Cc", "property": "point defect", "of": {"defect": "Ga on Cu's site"}, "method": {"name": "r²SCAN supercell at one k-point, searched from several starting structures in PBEsol, corrected for its size, and set against HSE06's band edges", "program": "VASP 6.6.1, with our DFT code for the band edges and the permittivity, and pydefect 0.10.1 for the correction"}, "notes": ["Charges from +2 to −2 were calculated, in a supercell of 48 atoms whose images lie 10.6 Å apart. There, at one mean-value k-point, away from Γ, VASP relaxed 20 defect structures with PBEsol, and then, with r²SCAN, the best at each charge that the defect held. A relaxation stops, often at its first step in the second functional, once it is predicted to gain under 4 meV more in the first or 8 meV in the second, and that gain is counted. One that runs out of steps may have up to 50 meV left. The size correction (after Kumagai and Oba) uses a static permittivity of 11.8 to 12.9 by axis.", "Only the nearest neighbours are listed, so longer bonds may be left out.", "The remaining notes are on the crystal's structure and ground state.", "r²SCAN puts Cu's and Ag's filled d levels too high, so such a compound's gap is typically 0.6 to 1.1 eV too narrow, and can close."], "caution": "Some of these results are doubtful; see the notes after them.", "structure": {"cell": {"a": 8.021, "b": 8.025, "c": 6.854, "beta": 124.91}, "sites": [["Cu", "4a", 0, 0.1517, 0], ["Ga", "4a", 0.0433, 0.3916, 0.4996], ["Te", "4a", 0.1456, 0.1189, 0.7502], ["S", "4a", 0.1524, 0.3752, 0.2495]], "relaxed_in": "r²SCAN", "starting_structure": "a calculated one from the Open Quantum Materials Database"}, "values": {"host_band_gap_eV": 1.62, "stable_charges": [2, 0], "further_charges_may_be_stable": true, "transition_levels": [{"charges": "+2/0", "above_valence_band_eV": 0.96, "below_conduction_band_eV": 0.67}], "formation_energy_with_fermi_level_at_valence_band_top_eV": {"+2": -0.13, "0": 1.79, "-1": 3.57, "-2": 5.24}, "formation_energy_with_fermi_level_in_mid_gap_eV": 1.5, "growth_for_these_energies": {"favours_the_defect": "most", "chemical_potentials_from_elements_at_0_K_eV": {"Ga": -0.41, "Cu": -0.01}, "in_equilibrium_with": ["the phases into which the crystal would decompose, in its place", "solid CuGaTe₂ from the Materials Project", "solid GaTe from the Materials Project"]}, "opposite_growth": {"chemical_potentials_from_elements_at_0_K_eV": {"Ga": -1.0, "Cu": -0.03}, "in_equilibrium_with": ["the phases into which the crystal would decompose, in its place", "solid CuGaTe₂ from the Materials Project", "solid Cu₂GaTe₃ from Alexandria"], "adds_to_formation_energy_eV": 0.57}}, "ground_state": {"method": "r²SCAN", "program": "our DFT code", "energy_above_hull_meV_per_atom": 40, "magnetic_order": "none"}, "notes_on_the_results": {"notes": ["Aligned by the mean electrostatic potential, HSE06's valence-band top lies 0.53 eV below r²SCAN's, and its conduction-band bottom 0.17 eV above r²SCAN's, whose gap is 0.92 eV with the supercell's settings. These values leave out spin–orbit coupling, which narrows the ground state's gap by 0.03 eV. Unless it is said below, a deep level stays put while those edges move, so its depth changes by that edge's shift.", "The level (+2/0) takes more than one electron at once, but there the charge +1 lies 0.04 eV higher with its electron self-trapped (and its self-interaction taken out), so near that a negative U isn't shown. No negative state was found to be stable in the gap (though the crossing (0/−1) lies only 0.16 eV inside the conduction band).", "At a charge of +2, it has 2 S at 2.35 Å and 2 Te at 2.59 Å, where Cu had 2 S at 2.29 Å and 2 Te at 2.59 Å. At a charge of 0, it has 2 S at 2.59 to 2.62 Å, 1 Te at 2.74 Å and 2 Ga at 2.80 to 3.05 Å, where Cu had 2 S at 2.29 Å and 2 Te at 2.59 Å (of which 1 Te is now 3.56 Å away), and lies 1.2 Å off the site.", "At a charge of −2 it or the atoms near it can rearrange, but the best such structure that was found misses being stable by 0.21 eV where it comes nearest: it has 2 S at 2.47 to 2.84 Å, 1 Ga at 2.52 Å and 2 Te at 3.08 to 3.25 Å, where Cu had 2 S at 2.29 Å and 2 Te at 2.59 Å, and lies 1.1 Å off the site, and one S atom has moved 1.0 Å away from the defect's site.", "These energies put the crystal 40 meV per atom above its competing phases of other formulas, so it is taken as level with them, which narrows the chemical potentials' range or fixes them.", "The following capture's numbers are only for information, and aren't settled, since one of its two states is never stable. At a charge of +1 the defect can capture a hole from the valence-band top, which frees 1.00 eV. The atoms then move, by 4.4 amu^½ Å in mass-weighted distance, and give 0.48 eV to phonons, so the emission peaks at 0.52 eV. Of that relaxation, 0.03 eV is the correction for the cell's size, mostly for the ions' polarisation beyond it. The motion and its forces are only those within the cell. By the forces that set off that motion, the phonons' mean energy is 23 meV, and so the Huang–Rhys factor is 21. That makes the band 0.25 eV wide at half its height in the cold, and 0.38 eV at 300 K. The two states' parabolas cross 0.14 eV up, which is the classical barrier to capture without light. Any error in HSE06's gap passes into these energies. This capture is at the level (+2/+1), 1.00 eV above the valence-band top and 0.63 eV below the conduction-band bottom. That isn't among the levels above, since the state at a charge of +1 misses being stable by 0.04 eV where it comes nearest. In that state the electron traps itself. 31% of its orbital is on one Ga, with 24% in all on two S and 15% in all on two Te nearby. The Ga's 2 bonds to S, of 2.35 Å, lengthen by 0.16 Å, and its 2 bonds to Te, of 2.59 Å, lengthen by 0.14 Å. The Ga moves 0.20 Å relative to those neighbours.", "At a charge of −2 at least one starting structure didn't settle, or rearranged the whole cell, and is left out.", "With the Fermi level at the valence-band top, the formation energy is 0.87 eV at a charge of +1. By these runs that charge is never stable.", "With the Fermi level less than 0.06 eV above the valence-band top its energy is below zero, so it would form until it had pushed the Fermi level back."], "on_the_method": {"known_error": "This sort of defect wasn't checked systematically, but donors' levels deeper than 0.1 eV were 0.4 eV from measured ones on average, and anion vacancies' 0.6 eV; formation energies were 0.5 eV off for Schottky and Frenkel pairs, nearly all in halides, and a like calculation of neutral oxygen vacancies was 0.8 eV off."}}, "run_times": {"this_property": ["Our DFT code, r²SCAN single point (8 atoms, 60 k-points): 13 s on 4 vCPUs (AMD EPYC).", "Our DFT code, HSE06 single point with band energies (8 atoms, 80 k-points, bands at 4 k-points): 2.7 min on 16 vCPUs (AMD EPYC).", "Our DFT code, r²SCAN single point with band energies (8 atoms, 5×5×5 k-mesh, bands at 4 k-points): 18 s on 4 vCPUs (AMD EPYC).", "Our DFT code, r²SCAN DFPT Γ-point phonons, permittivity and Born charges with their ground state (8 atoms, 128 k-points, further k-points of its own for the field's response): 3.0 min on 16 vCPUs (AMD EPYC).", "pydefect, finite-size charge corrections, 27 runs: 2 to 4 s each on 4 vCPUs, summing to 65 s.", "Its runs, timed or not, include those on the perfect crystal, and any on an element, but not those behind its hull of competing phases."]}}